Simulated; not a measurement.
{"material": "monolayer SnSe₂ on Pb(111)", "family": "contacts to monolayer semiconductors", "design": {"channel": "SnSe2", "contact": "Pb", "face": null}, "system": "monolayer SnSe₂ on Pb(111)", "channel": "SnSe₂", "contact": "Pb", "contact_structure": "fcc", "contact_face": "(111)", "method": "One unstrained sheet on a slab of the contact, relaxed in r²SCAN+rVV10 by our DFT code, with 0.1 eV of Gaussian smearing, from a structure that the learned potential PET-MAD had chosen and relaxed. The Fermi level and the electrostatic potential are from r²SCAN+rVV10 single points in our DFT code. The work of separation is from r²SCAN+rVV10 single points on the whole and its two parts, in our DFT code. The free sheet's HSE06 band edges, from our DFT code, with corrections for spin–orbit coupling and the k-mesh from r²SCAN+rVV10 in VASP 6.6.1 (our patched build), are placed by the electrostatic potential at the sheet's innermost atoms. The values are the cells' weighted mean. The sheet can shift the work function even of this contact's underside, so that is taken from a single point on each bare slab, with the contact's atoms left in place, in r²SCAN+rVV10 in our DFT code. The change in the vacuum level is counted from that bare underside too, so it includes any change that the sheet makes by moving the contact's top atoms.", "check_against_measurements": {"summary": "Against published spectra of 18 monolayers on clean conductors (such as those of Bruix et al.), hole barriers were 0.20 eV off (root mean square, and 0.64 at worst), and the change from one channel to another 0.13 eV off, while three monolayer transistors' electron barriers (Xing et al. and Liu et al.) were 0.16 to 0.63 eV under the calculated ones. The change from one contact to another is much less sure: in those spectra it was 0.23 eV off, no better than predicting no change (0.20), and in devices, mostly of thicker flakes that were calculated as one sheet, it was 0.34 eV off against 0.42, a gain that rests on one laboratory's series, with only 5 of 14 large calculated changes measured at half their size or more. One more measured contact gave no result, as its relaxation didn't settle. A later comparison, with one spectrum each of MoSSe, WSSe, PtTe₂, phosphorene, arsenene and PbI₂ (such as that of Sakano et al.), was worse: their hole barriers were 0.38 eV off (0.73 for phosphorene), and a change of channel 0.41 eV, against 0.73 for predicting none. Beyond those, only the dichalcogenides of Mo and W, PtSe₂, InSe and GaSe were compared. The other properties, the metallic compounds and most of the other contacts weren't.", "properties": {"electron barrier": {"bar": "missed, with an error of 0.23 eV in a change of contact in spectra, against 0.20 for predicting no change, though it met the bar in devices and, over all the spectra, for a change of channel", "least_change_taken_as_resolved": "0.45 eV"}, "hole barrier": {"bar": "missed, with an error of 0.23 eV in a change of contact in spectra, against 0.20 for predicting no change, though it met the bar in devices and, over all the spectra, for a change of channel", "least_change_taken_as_resolved": "0.45 eV"}}, "failed": {"a barrier's change between two contacts, against spectra": "an error in a change of 0.23 eV, against a bar of 0.40 and 0.20 for predicting no change, though it beat that against devices"}}, "limits": "This is an ideal, clean and static contact to an undoped sheet, unlike a metal that is evaporated straight onto one. The free sheet's edges are moved rigidly, which leaves out the contact's screening of the gap and the mixing of their states. Barriers read from transistors can be far lower. Only pure Fe, Co and Ni have spin, and no charge density wave is looked for, though a contact's free top layer can relax into one. A thin slab's work function and the change in its vacuum level swing with its thickness, and the sheet can settle differently on each slab. Here the two slabs' changes are 0.19 eV apart (5.0% of the work function).", "definitions": "The electron barrier is the sheet's conduction edge less the Fermi level, and the hole barrier the Fermi level less its valence edge. The spacing is between the two facing planes of atoms. The work of separation parts the two without letting either relax.", "free_sheet": {"structure": "1T", "lattice_A": [3.816, 3.816], "ionisation_energy_eV": 6.482, "electron_affinity_eV": 5.047}, "values": {"electron_barrier_eV": 0.043, "hole_barrier_eV": 1.392, "work_function_of_slab_underside_eV": 3.8, "vacuum_level_change_on_adding_sheet_eV": 1.275, "rigid_work_of_separation_J_per_m2": 0.629, "spacing_between_outer_planes_A": 2.893}, "cells": [{"contact_thickness": "4 planes", "contact_strains": [-0.0003, -0.0003], "area_A2": 201.79, "weight": 0.5, "values": {"electron_barrier_eV": 0.065, "hole_barrier_eV": 1.37, "work_function_of_slab_underside_eV": 3.923, "vacuum_level_change_on_adding_sheet_eV": 1.18, "rigid_work_of_separation_J_per_m2": 0.528, "spacing_between_outer_planes_A": 2.95}, "largest_force_eV_per_A": 0.008, "structure_from_learned_potential": {"cell_A": [[15.265, 0.0, 0.0], [-7.632, 13.22, 0.0], [0.0, 0.0, 28.883]], "symbols": ["Sn", "Se", "Se", "Sn", "Se", "Se", "Sn", "Se", "Se", "Sn", "Se", "Se", "Sn", "Se", "Se", "Sn", "Se", "Se", "Sn", "Se", "Se", "Sn", "Se", "Se", "Sn", "Se", "Se", "Sn", "Se", "Se", "Sn", "Se", "Se", "Sn", "Se", "Se", "Sn", "Se", "Se", "Sn", "Se", "Se", "Sn", "Se", "Se", "Sn", "Se", "Se", "Pb", "Pb", "Pb", "Pb", "Pb", "Pb", "Pb", "Pb", "Pb", "Pb", "Pb", "Pb", "Pb", "Pb", "Pb", "Pb", "Pb", "Pb", "Pb", "Pb", "Pb", "Pb", "Pb", "Pb", "Pb", "Pb", "Pb", "Pb", "Pb", "Pb", "Pb", "Pb", "Pb", "Pb", "Pb", "Pb", "Pb", "Pb", "Pb", "Pb", "Pb", "Pb", "Pb", "Pb", "Pb", "Pb", "Pb", "Pb", "Pb", "Pb", "Pb", "Pb", "Pb", "Pb", "Pb", "Pb", "Pb", "Pb", "Pb", "Pb", "Pb", "Pb", "Pb", "Pb", "Pb", "Pb", "Pb", "Pb", "Pb", "Pb", "Pb", "Pb", "Pb", "Pb", "Pb", "Pb"], "positions_A": [[-0.517, 1.64, 20.302], [-0.519, 3.842, 21.86], [1.396, 2.74, 18.672], [-2.438, 4.941, 20.312], [-2.421, 7.14, 21.881], [-0.52, 6.042, 18.681], [-4.326, 8.249, 20.339], [-4.33, 10.464, 21.873], [-2.435, 9.343, 18.672], [-6.241, 11.552, 20.314], [-6.252, 13.757, 21.87], [-4.342, 12.665, 18.687], [3.292, 1.652, 20.332], [3.297, 3.851, 21.883], [5.202, 2.741, 18.676], [1.4, 4.943, 20.313], [1.39, 7.149, 21.864], [3.301, 6.043, 18.682], [-0.528, 8.241, 20.313], [-0.523, 10.452, 21.863], [1.384, 9.354, 18.69], [-2.424, 11.55, 20.299], [-2.427, 13.75, 21.868], [-0.516, 12.657, 18.666], [7.104, 1.631, 20.31], [7.121, 3.837, 21.869], [9.028, 2.74, 18.699], [5.213, 4.932, 20.322], [5.208, 7.152, 21.86], [7.113, 6.04, 18.671], [3.298, 8.254, 20.31], [3.286, 10.447, 21.882], [5.199, 9.359, 18.67], [1.392, 11.57, 20.321], [1.388, 13.767, 21.872], [3.297, 12.651, 18.678], [10.948, 1.629, 20.321], [10.925, 3.842, 21.868], [12.835, 2.737, 18.668], [9.021, 4.96, 20.314], [9.01, 7.153, 21.873], [10.929, 6.052, 18.678], [7.113, 8.251, 20.297], [7.118, 10.444, 21.869], [9.032, 9.35, 18.682], [5.193, 11.543, 20.336], [5.215, 13.76, 21.877], [7.104, 12.645, 18.691], [-4.42, 11.802, 15.619], [-4.011, 8.336, 15.58], [-1.184, 10.424, 15.607], [1.614, 12.529, 15.602], [-0.805, 6.96, 15.611], [2.022, 9.031, 15.62], [4.821, 11.12, 15.586], [-0.399, 3.48, 15.608], [2.408, 5.554, 15.613], [5.223, 7.628, 15.604], [8.029, 9.742, 15.619], [0.018, -0.004, 15.624], [2.818, 2.084, 15.585], [5.636, 4.159, 15.598], [8.456, 6.258, 15.604], [6.015, 0.69, 15.601], [8.835, 2.774, 15.642], [11.646, 4.85, 15.605], [12.057, 1.364, 15.602], [2.009, 0.232, 12.794], [-5.222, 9.973, 12.794], [-2.41, 12.06, 12.794], [8.034, 0.928, 12.794], [-2.009, 8.581, 12.794], [0.803, 10.668, 12.794], [3.615, 12.756, 12.794], [-1.607, 5.102, 12.794], [1.205, 7.19, 12.794], [4.017, 9.277, 12.794], [6.829, 11.364, 12.794], [14.06, 1.624, 12.794], [1.607, 3.711, 12.794], [4.419, 5.798, 12.794], [7.231, 7.885, 12.794], [4.82, 2.319, 12.794], [7.632, 4.407, 12.794], [10.444, 6.494, 12.794], [10.846, 3.015, 12.794], [0.803, 1.855, 9.757], [-6.427, 11.596, 9.757], [4.017, 0.464, 9.757], [6.829, 2.551, 9.757], [-3.214, 10.205, 9.757], [-0.402, 12.292, 9.757], [10.043, 1.16, 9.757], [-2.812, 6.726, 9.757], [0.0, 8.813, 9.757], [2.812, 10.9, 9.757], [5.624, 12.988, 9.757], [12.854, 3.247, 9.757], [0.402, 5.334, 9.757], [3.214, 7.422, 9.757], [6.026, 9.509, 9.757], [3.615, 3.943, 9.757], [6.427, 6.03, 9.757], [9.239, 8.117, 9.757], [9.641, 4.638, 9.757], [-0.402, 3.479, 7.0], [0.0, 0.0, 7.0], [2.812, 2.087, 7.0], [5.624, 4.175, 7.0], [-4.419, 11.828, 7.0], [6.026, 0.696, 7.0], [8.838, 2.783, 7.0], [-4.017, 8.349, 7.0], [-1.205, 10.437, 7.0], [1.607, 12.524, 7.0], [12.051, 1.392, 7.0], [11.649, 4.87, 7.0], [-0.803, 6.958, 7.0], [2.009, 9.045, 7.0], [4.82, 11.132, 7.0], [2.41, 5.566, 7.0], [5.222, 7.654, 7.0], [8.034, 9.741, 7.0], [8.436, 6.262, 7.0]]}, "structure_after_dft": {"cell_A": [[15.265, 0.0, 0.0], [-7.632, 13.22, 0.0], [0.0, 0.0, 28.883]], "symbols": ["Sn", "Se", "Se", "Sn", "Se", "Se", "Sn", "Se", "Se", "Sn", "Se", "Se", "Sn", "Se", "Se", "Sn", "Se", "Se", "Sn", "Se", "Se", "Sn", "Se", "Se", "Sn", "Se", "Se", "Sn", "Se", "Se", "Sn", "Se", "Se", "Sn", "Se", "Se", "Sn", "Se", "Se", "Sn", "Se", "Se", "Sn", "Se", "Se", "Sn", "Se", "Se", "Pb", "Pb", "Pb", "Pb", "Pb", "Pb", "Pb", "Pb", "Pb", "Pb", "Pb", "Pb", "Pb", "Pb", "Pb", "Pb", "Pb", "Pb", "Pb", "Pb", "Pb", "Pb", "Pb", "Pb", "Pb", "Pb", "Pb", "Pb", "Pb", "Pb", "Pb", "Pb", "Pb", "Pb", "Pb", "Pb", "Pb", "Pb", "Pb", "Pb", "Pb", "Pb", "Pb", "Pb", "Pb", "Pb", "Pb", "Pb", "Pb", "Pb", "Pb", "Pb", "Pb", "Pb", "Pb", "Pb", "Pb", "Pb", "Pb", "Pb", "Pb", "Pb", "Pb", "Pb", "Pb", "Pb", "Pb", "Pb", "Pb", "Pb", "Pb", "Pb", "Pb", "Pb", "Pb", "Pb"], "positions_A": [[-0.515, 1.644, 20.213], [-0.52, 3.845, 21.78], [1.399, 2.758, 18.578], [-2.444, 4.946, 20.225], [-2.417, 7.134, 21.82], [-0.516, 6.055, 18.604], [-4.317, 8.253, 20.259], [-4.323, 10.475, 21.799], [-2.409, 9.339, 18.568], [-6.237, 11.552, 20.234], [-6.256, 13.754, 21.798], [-4.346, 12.662, 18.6], [3.289, 1.663, 20.258], [3.302, 3.857, 21.828], [5.205, 2.738, 18.581], [1.409, 4.946, 20.242], [1.394, 7.153, 21.8], [3.302, 6.044, 18.602], [-0.532, 8.241, 20.245], [-0.52, 10.457, 21.787], [1.392, 9.354, 18.62], [-2.418, 11.549, 20.202], [-2.43, 13.741, 21.797], [-0.51, 12.674, 18.573], [7.099, 1.631, 20.242], [7.129, 3.836, 21.808], [9.027, 2.743, 18.643], [5.218, 4.926, 20.245], [5.219, 7.155, 21.779], [7.13, 6.033, 18.576], [3.302, 8.26, 20.238], [3.282, 10.446, 21.822], [5.185, 9.352, 18.568], [1.399, 11.583, 20.244], [1.391, 13.776, 21.812], [3.302, 12.663, 18.578], [10.958, 1.628, 20.252], [10.926, 3.845, 21.802], [12.832, 2.732, 18.577], [9.023, 4.968, 20.244], [9.006, 7.163, 21.799], [10.924, 6.047, 18.576], [7.117, 8.255, 20.191], [7.126, 10.44, 21.79], [9.035, 9.369, 18.579], [5.187, 11.541, 20.26], [5.23, 13.76, 21.812], [7.117, 12.648, 18.606], [-4.415, 11.774, 15.652], [-4.016, 8.343, 15.655], [-1.168, 10.449, 15.619], [1.587, 12.558, 15.634], [-0.829, 6.977, 15.65], [2.026, 9.035, 15.662], [4.798, 11.129, 15.642], [-0.412, 3.5, 15.602], [2.391, 5.559, 15.653], [5.228, 7.622, 15.61], [7.979, 9.767, 15.646], [0.041, 0.029, 15.658], [2.827, 2.097, 15.643], [5.652, 4.187, 15.645], [8.467, 6.306, 15.626], [5.982, 0.685, 15.614], [8.827, 2.789, 15.672], [11.643, 4.825, 15.643], [12.079, 1.357, 15.621], [2.009, 0.232, 12.747], [-5.222, 9.973, 12.747], [-2.41, 12.06, 12.747], [8.034, 0.928, 12.747], [-2.009, 8.581, 12.747], [0.803, 10.668, 12.747], [3.615, 12.756, 12.747], [-1.607, 5.102, 12.747], [1.205, 7.19, 12.747], [4.017, 9.277, 12.747], [6.829, 11.364, 12.747], [14.06, 1.624, 12.747], [1.607, 3.711, 12.747], [4.419, 5.798, 12.747], [7.231, 7.885, 12.747], [4.82, 2.319, 12.747], [7.632, 4.407, 12.747], [10.444, 6.494, 12.747], [10.846, 3.015, 12.747], [0.803, 1.855, 9.878], [-6.427, 11.596, 9.878], [4.017, 0.464, 9.878], [6.829, 2.551, 9.878], [-3.214, 10.205, 9.878], [-0.402, 12.292, 9.878], [10.043, 1.16, 9.878], [-2.812, 6.726, 9.878], [0.0, 8.813, 9.878], [2.812, 10.9, 9.878], [5.624, 12.988, 9.878], [12.854, 3.247, 9.878], [0.402, 5.334, 9.878], [3.214, 7.422, 9.878], [6.026, 9.509, 9.878], [3.615, 3.943, 9.878], [6.427, 6.03, 9.878], [9.239, 8.117, 9.878], [9.641, 4.638, 9.878], [-0.402, 3.479, 7.109], [0.0, 0.0, 7.109], [2.812, 2.087, 7.109], [5.624, 4.175, 7.109], [-4.419, 11.828, 7.109], [6.026, 0.696, 7.109], [8.838, 2.783, 7.109], [-4.017, 8.349, 7.109], [-1.205, 10.437, 7.109], [1.607, 12.524, 7.109], [12.051, 1.392, 7.109], [11.649, 4.87, 7.109], [-0.803, 6.958, 7.109], [2.009, 9.045, 7.109], [4.82, 11.132, 7.109], [2.41, 5.566, 7.109], [5.222, 7.654, 7.109], [8.034, 9.741, 7.109], [8.436, 6.262, 7.109]]}}, {"contact_thickness": "5 planes", "contact_strains": [-0.0003, -0.0003], "area_A2": 201.79, "weight": 0.5, "values": {"electron_barrier_eV": 0.021, "hole_barrier_eV": 1.414, "work_function_of_slab_underside_eV": 3.678, "vacuum_level_change_on_adding_sheet_eV": 1.371, "rigid_work_of_separation_J_per_m2": 0.731, "spacing_between_outer_planes_A": 2.835}, "largest_force_eV_per_A": 0.013, "structure_from_learned_potential": {"cell_A": [[15.265, 0.0, 0.0], [-7.632, 13.22, 0.0], [0.0, 0.0, 31.694]], "symbols": ["Sn", "Se", "Se", "Sn", "Se", "Se", "Sn", "Se", "Se", "Sn", "Se", "Se", "Sn", "Se", "Se", "Sn", "Se", "Se", "Sn", "Se", "Se", "Sn", "Se", "Se", "Sn", "Se", "Se", "Sn", "Se", "Se", "Sn", "Se", "Se", "Sn", "Se", "Se", "Sn", "Se", "Se", "Sn", "Se", "Se", "Sn", "Se", "Se", "Sn", "Se", "Se", "Pb", "Pb", "Pb", "Pb", "Pb", "Pb", "Pb", "Pb", "Pb", "Pb", "Pb", "Pb", "Pb", "Pb", "Pb", "Pb", "Pb", "Pb", "Pb", "Pb", "Pb", "Pb", "Pb", "Pb", "Pb", "Pb", "Pb", "Pb", "Pb", "Pb", "Pb", "Pb", "Pb", "Pb", "Pb", "Pb", "Pb", "Pb", "Pb", "Pb", "Pb", "Pb", "Pb", "Pb", "Pb", "Pb", "Pb", "Pb", "Pb", "Pb", "Pb", "Pb", "Pb", "Pb", "Pb", "Pb", "Pb", "Pb", "Pb", "Pb", "Pb", "Pb", "Pb", "Pb", "Pb", "Pb", "Pb", "Pb", "Pb", "Pb", "Pb", "Pb", "Pb", "Pb", "Pb", "Pb", "Pb", "Pb", "Pb", "Pb", "Pb", "Pb", "Pb", "Pb", "Pb", "Pb", "Pb", "Pb", "Pb", "Pb", "Pb", "Pb", "Pb", "Pb", "Pb"], "positions_A": [[-0.515, 1.64, 23.103], [-0.518, 3.843, 24.659], [1.397, 2.742, 21.461], [-2.442, 4.942, 23.115], [-2.417, 7.136, 24.691], [-0.521, 6.047, 21.478], [-4.321, 8.249, 23.152], [-4.327, 10.469, 24.68], [-2.431, 9.342, 21.462], [-6.239, 11.552, 23.124], [-6.254, 13.758, 24.677], [-4.344, 12.661, 21.486], [3.291, 1.658, 23.143], [3.299, 3.856, 24.694], [5.204, 2.742, 21.464], [1.404, 4.943, 23.118], [1.39, 7.15, 24.669], [3.3, 6.041, 21.477], [-0.53, 8.24, 23.12], [-0.523, 10.454, 24.664], [1.388, 9.354, 21.49], [-2.423, 11.549, 23.099], [-2.427, 13.748, 24.672], [-0.517, 12.662, 21.455], [7.102, 1.631, 23.116], [7.124, 3.837, 24.676], [9.027, 2.741, 21.506], [5.216, 4.928, 23.128], [5.21, 7.154, 24.659], [7.119, 6.041, 21.462], [3.297, 8.258, 23.115], [3.282, 10.446, 24.692], [5.196, 9.359, 21.459], [1.395, 11.576, 23.128], [1.389, 13.771, 24.679], [3.296, 12.653, 21.465], [10.952, 1.627, 23.128], [10.925, 3.843, 24.673], [12.835, 2.732, 21.458], [9.022, 4.964, 23.121], [9.007, 7.156, 24.679], [10.93, 6.05, 21.468], [7.114, 8.254, 23.094], [7.12, 10.442, 24.675], [9.031, 9.356, 21.478], [5.19, 11.541, 23.148], [5.22, 13.761, 24.684], [7.11, 12.644, 21.491], [-4.406, 11.809, 18.502], [-3.99, 8.336, 18.456], [-1.173, 10.422, 18.495], [1.628, 12.535, 18.488], [-0.792, 6.944, 18.491], [2.025, 9.037, 18.499], [4.83, 11.109, 18.464], [-0.389, 3.48, 18.499], [2.431, 5.559, 18.497], [5.235, 7.628, 18.494], [8.046, 9.735, 18.506], [0.022, -0.006, 18.505], [2.821, 2.091, 18.46], [5.652, 4.15, 18.481], [8.458, 6.262, 18.485], [6.024, 0.68, 18.488], [8.845, 2.77, 18.517], [11.648, 4.85, 18.489], [12.077, 1.368, 18.481], [2.009, 0.232, 15.637], [-5.222, 9.973, 15.637], [-2.41, 12.06, 15.637], [8.034, 0.928, 15.637], [-2.009, 8.581, 15.637], [0.803, 10.668, 15.637], [3.615, 12.756, 15.637], [-1.607, 5.102, 15.637], [1.205, 7.19, 15.637], [4.017, 9.277, 15.637], [6.829, 11.364, 15.637], [14.06, 1.624, 15.637], [1.607, 3.711, 15.637], [4.419, 5.798, 15.637], [7.231, 7.885, 15.637], [4.82, 2.319, 15.637], [7.632, 4.407, 15.637], [10.444, 6.494, 15.637], [10.846, 3.015, 15.637], [0.803, 1.855, 12.751], [-6.427, 11.596, 12.751], [4.017, 0.464, 12.751], [6.829, 2.551, 12.751], [-3.214, 10.205, 12.751], [-0.402, 12.292, 12.751], [10.043, 1.16, 12.751], [-2.812, 6.726, 12.751], [0.0, 8.813, 12.751], [2.812, 10.9, 12.751], [5.624, 12.988, 12.751], [12.854, 3.247, 12.751], [0.402, 5.334, 12.751], [3.214, 7.422, 12.751], [6.026, 9.509, 12.751], [3.615, 3.943, 12.751], [6.427, 6.03, 12.751], [9.239, 8.117, 12.751], [9.641, 4.638, 12.751], [-0.402, 3.479, 9.758], [0.0, 0.0, 9.758], [2.812, 2.087, 9.758], [5.624, 4.175, 9.758], [-4.419, 11.828, 9.758], [6.026, 0.696, 9.758], [8.838, 2.783, 9.758], [-4.017, 8.349, 9.758], [-1.205, 10.437, 9.758], [1.607, 12.524, 9.758], [12.051, 1.392, 9.758], [11.649, 4.87, 9.758], [-0.803, 6.958, 9.758], [2.009, 9.045, 9.758], [4.82, 11.132, 9.758], [2.41, 5.566, 9.758], [5.222, 7.654, 9.758], [8.034, 9.741, 9.758], [8.436, 6.262, 9.758], [-1.607, 5.102, 7.0], [14.06, 1.624, 7.0], [1.607, 3.711, 7.0], [4.419, 5.798, 7.0], [2.009, 0.232, 7.0], [4.82, 2.319, 7.0], [7.632, 4.407, 7.0], [-5.222, 9.973, 7.0], [-2.41, 12.06, 7.0], [8.034, 0.928, 7.0], [10.846, 3.015, 7.0], [10.444, 6.494, 7.0], [-2.009, 8.581, 7.0], [0.803, 10.668, 7.0], [3.615, 12.756, 7.0], [1.205, 7.19, 7.0], [4.017, 9.277, 7.0], [6.829, 11.364, 7.0], [7.231, 7.885, 7.0]]}, "structure_after_dft": {"cell_A": [[15.265, 0.0, 0.0], [-7.632, 13.22, 0.0], [0.0, 0.0, 31.694]], "symbols": ["Sn", "Se", "Se", "Sn", "Se", "Se", "Sn", "Se", "Se", "Sn", "Se", "Se", "Sn", "Se", "Se", "Sn", "Se", "Se", "Sn", "Se", "Se", "Sn", "Se", "Se", "Sn", "Se", "Se", "Sn", "Se", "Se", "Sn", "Se", "Se", "Sn", "Se", "Se", "Sn", "Se", "Se", "Sn", "Se", "Se", "Sn", "Se", "Se", "Sn", "Se", "Se", "Pb", "Pb", "Pb", "Pb", "Pb", "Pb", "Pb", "Pb", "Pb", "Pb", "Pb", "Pb", "Pb", "Pb", "Pb", "Pb", "Pb", "Pb", "Pb", "Pb", "Pb", "Pb", "Pb", "Pb", "Pb", "Pb", "Pb", "Pb", "Pb", "Pb", "Pb", "Pb", "Pb", "Pb", "Pb", "Pb", "Pb", "Pb", "Pb", "Pb", "Pb", "Pb", "Pb", "Pb", "Pb", "Pb", "Pb", "Pb", "Pb", "Pb", "Pb", "Pb", "Pb", "Pb", "Pb", "Pb", "Pb", "Pb", "Pb", "Pb", "Pb", "Pb", "Pb", "Pb", "Pb", "Pb", "Pb", "Pb", "Pb", "Pb", "Pb", "Pb", "Pb", "Pb", "Pb", "Pb", "Pb", "Pb", "Pb", "Pb", "Pb", "Pb", "Pb", "Pb", "Pb", "Pb", "Pb", "Pb", "Pb", "Pb", "Pb", "Pb", "Pb", "Pb", "Pb"], "positions_A": [[-0.518, 1.64, 22.92], [-0.524, 3.839, 24.488], [1.394, 2.76, 21.273], [-2.448, 4.949, 22.938], [-2.407, 7.125, 24.542], [-0.514, 6.049, 21.312], [-4.318, 8.253, 23.0], [-4.318, 10.488, 24.52], [-2.411, 9.336, 21.264], [-6.238, 11.551, 22.957], [-6.269, 13.754, 24.515], [-4.354, 12.666, 21.311], [3.285, 1.662, 22.986], [3.299, 3.861, 24.55], [5.2, 2.734, 21.274], [1.409, 4.946, 22.962], [1.393, 7.154, 24.515], [3.305, 6.046, 21.311], [-0.533, 8.239, 22.962], [-0.524, 10.461, 24.493], [1.387, 9.35, 21.329], [-2.422, 11.549, 22.908], [-2.422, 13.737, 24.505], [-0.512, 12.668, 21.255], [7.098, 1.63, 22.944], [7.132, 3.828, 24.517], [9.026, 2.745, 21.348], [5.215, 4.92, 22.967], [5.219, 7.158, 24.49], [7.121, 6.032, 21.274], [3.3, 8.26, 22.953], [3.272, 10.442, 24.538], [5.185, 9.348, 21.262], [1.401, 11.581, 22.952], [1.39, 13.778, 24.514], [3.306, 12.661, 21.261], [10.956, 1.627, 22.955], [10.923, 3.842, 24.508], [12.836, 2.738, 21.263], [9.021, 4.967, 22.954], [8.993, 7.155, 24.517], [10.919, 6.054, 21.275], [7.118, 8.254, 22.903], [7.128, 10.43, 24.508], [9.041, 9.368, 21.292], [5.186, 11.54, 22.986], [5.227, 13.768, 24.521], [7.117, 12.639, 21.318], [-4.42, 11.786, 18.431], [-4.011, 8.347, 18.473], [-1.172, 10.432, 18.474], [1.6, 12.567, 18.471], [-0.822, 6.963, 18.432], [2.014, 9.041, 18.427], [4.797, 11.122, 18.47], [-0.406, 3.502, 18.471], [2.404, 5.572, 18.437], [5.22, 7.627, 18.472], [7.995, 9.77, 18.444], [0.032, 0.015, 18.431], [2.81, 2.098, 18.464], [5.653, 4.165, 18.466], [8.458, 6.298, 18.45], [5.98, 0.685, 18.462], [8.827, 2.786, 18.419], [11.621, 4.836, 18.466], [12.08, 1.36, 18.457], [2.009, 0.232, 15.64], [-5.222, 9.973, 15.64], [-2.41, 12.06, 15.64], [8.034, 0.928, 15.64], [-2.009, 8.581, 15.64], [0.803, 10.668, 15.64], [3.615, 12.756, 15.64], [-1.607, 5.102, 15.64], [1.205, 7.19, 15.64], [4.017, 9.277, 15.64], [6.829, 11.364, 15.64], [14.06, 1.624, 15.64], [1.607, 3.711, 15.64], [4.419, 5.798, 15.64], [7.231, 7.885, 15.64], [4.82, 2.319, 15.64], [7.632, 4.407, 15.64], [10.444, 6.494, 15.64], [10.846, 3.015, 15.64], [0.803, 1.855, 12.837], [-6.427, 11.596, 12.837], [4.017, 0.464, 12.837], [6.829, 2.551, 12.837], [-3.214, 10.205, 12.837], [-0.402, 12.292, 12.837], [10.043, 1.16, 12.837], [-2.812, 6.726, 12.837], [0.0, 8.813, 12.837], [2.812, 10.9, 12.837], [5.624, 12.988, 12.837], [12.854, 3.247, 12.837], [0.402, 5.334, 12.837], [3.214, 7.422, 12.837], [6.026, 9.509, 12.837], [3.615, 3.943, 12.837], [6.427, 6.03, 12.837], [9.239, 8.117, 12.837], [9.641, 4.638, 12.837], [-0.402, 3.479, 9.912], [0.0, 0.0, 9.912], [2.812, 2.087, 9.912], [5.624, 4.175, 9.912], [-4.419, 11.828, 9.912], [6.026, 0.696, 9.912], [8.838, 2.783, 9.912], [-4.017, 8.349, 9.912], [-1.205, 10.437, 9.912], [1.607, 12.524, 9.912], [12.051, 1.392, 9.912], [11.649, 4.87, 9.912], [-0.803, 6.958, 9.912], [2.009, 9.045, 9.912], [4.82, 11.132, 9.912], [2.41, 5.566, 9.912], [5.222, 7.654, 9.912], [8.034, 9.741, 9.912], [8.436, 6.262, 9.912], [-1.607, 5.102, 7.228], [14.06, 1.624, 7.228], [1.607, 3.711, 7.228], [4.419, 5.798, 7.228], [2.009, 0.232, 7.228], [4.82, 2.319, 7.228], [7.632, 4.407, 7.228], [-5.222, 9.973, 7.228], [-2.41, 12.06, 7.228], [8.034, 0.928, 7.228], [10.846, 3.015, 7.228], [10.444, 6.494, 7.228], [-2.009, 8.581, 7.228], [0.803, 10.668, 7.228], [3.615, 12.756, 7.228], [1.205, 7.19, 7.228], [4.017, 9.277, 7.228], [6.829, 11.364, 7.228], [7.231, 7.885, 7.228]]}}], "notes_on_the_results": {"notes": ["in the slab's own method the sheet's conduction edge lies at −0.15 eV from the Fermi level, so with 0.1 eV of smearing electrons enter that band and hold the Fermi level there; the electron barrier uses HSE06's edge with its spin–orbit shift, which lies at +0.19 eV from that one"]}, "run_times": ["starting structure from the learned potential PET-MAD, 2 runs (124 to 143 atoms): 41 to 45 s each on 16 vCPUs (AMD EPYC).", "r²SCAN+rVV10 relaxation in our DFT code, 2 runs (124 to 143 atoms): 1,315 to 1,431 s each on 60 vCPUs (Intel Xeon).", "r²SCAN+rVV10 single point in our DFT code, 2 runs (124 to 143 atoms): 184 to 972 s each on 60 vCPUs (AMD EPYC, Intel Xeon).", "r²SCAN+rVV10 single points on the whole and its two parts in our DFT code, 2 runs (124 to 143 atoms): 434 to 722 s each on 60 vCPUs (Intel Xeon).", "single point in r²SCAN+rVV10, in our DFT code (76 atoms): 146 s on 16 vCPUs (Intel Xeon).", "single point in r²SCAN+rVV10, in our DFT code (95 atoms): 100 s on 32 vCPUs (AMD EPYC)."]}